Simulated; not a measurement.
{"formula": "Y6Ru5Rh", "space_group": "Immm", "property": "Mössbauer parameters", "of": {"nucleus": "99Ru"}, "method": {"name": "r²SCAN", "program": "dft", "known_error": "In our tests its isomer shifts missed 11 measured ones by 0.06 mm/s on average, of a range of 1.9."}, "notes": ["The parameters are for atoms at rest. Velocities are for the γ ray of 89.4 keV. The coupling is eQVzz, for the excited level's tabulated quadrupole moment Q of +231 mb (Stone, IAEA, INDC(NDS)-0833, 2021). A site's number counts its element's sites in the structure's order.", "The isomer shift is against Ru metal, from the density at the nucleus by a straight line that is fitted to the measured shifts of 11 sites. Four of those are complex ions, which we calculated in salts of our own choice. We haven't compared this nucleus's calculated couplings with measured ones."], "caution": "Some of these results are doubtful; see the notes after them.", "values": {"sites": {"Ru1": {"isomer_shift_mm_per_s": -0.21, "quadrupole_coupling_mm_per_s": 0.17, "Vzz_1e21_V_per_m2": 2.17, "asymmetry": 0.3, "Vzz_axis": "along b"}, "Ru2": {"isomer_shift_mm_per_s": -0.2, "quadrupole_coupling_mm_per_s": -0.01}, "Ru3": {"isomer_shift_mm_per_s": -0.2, "quadrupole_coupling_mm_per_s": -0.08, "Vzz_1e21_V_per_m2": -1.08, "asymmetry": 0.46, "Vzz_axis": "along b"}}, "mean_isomer_shift_mm_per_s": -0.2}, "structure": {"cell": {"a": 4.804, "b": 6.784, "c": 14.403}, "sites": [["Y", "4g", 0, 0.2479, 0], ["Y", "8l", 0, 0.2511, 0.3325], ["Ru", "2b", 0, 0.5, 0.5], ["Ru", "4i", 0, 0, 0.166], ["Ru", "4j", 0.5, 0, 0.3336], ["Rh", "2c", 0.5, 0.5, 0]], "relaxed_in": "r²SCAN", "starting_structure": "a guess, made by putting other elements into another crystal's structure, and relaxing or resizing it with learned potentials"}, "ground_state": {"method": "r²SCAN", "program": "dft", "energy_above_hull_meV_per_atom": 18, "magnetic_order": "none"}, "notes_on_the_results": {"notes": ["At Ru2, a coarser mesh of k-points changes the quadrupole coupling by 0.01 mm/s.", "So its gradient, in 10²¹ V/m², isn't given as a value: Vzz = −0.067 along c and η = 0.33.", "At Ru3, a coarser mesh of k-points changes the quadrupole coupling by 0.02 mm/s.", "By Löwdin's projections, Ru1's d orbitals hold 7.57 electrons, and dxy + dx²−y² − (dxz + dyz)/2 − dz² is −0.02, with z along the axis of Vzz; Ru2's d orbitals hold 7.56 electrons, and dxy + dx²−y² − (dxz + dyz)/2 − dz² is 0.00, with z along the axis of Vzz; Ru3's d orbitals hold 7.59 electrons, and dxy + dx²−y² − (dxz + dyz)/2 − dz² is +0.01, with z along the axis of Vzz. These counts move charge from anions to cations, so they compare only between sites with like neighbours, and to about 0.03 electron. A positive imbalance makes Vzz more positive, but uneven p orbitals, which aren't counted, often outweigh it."]}, "run_times": {"this_property": ["r²SCAN single point with electric field gradients, 2 runs (12 atoms): 12 s (432 k-points) and 22 s (960 k-points) on 16 vCPUs (AMD EPYC).", "r²SCAN single point (12 atoms, 432 k-points): 20 s on 16 vCPUs (AMD EPYC).", "Together these used 14 vCPU-minutes."]}}